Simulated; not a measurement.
{"formula": "Na3Cd2SbO6", "space_group": "C2/m", "property": "orbital make-up of the electronic states", "method": {"name": "r²SCAN, with Löwdin's projections of the states", "program": "our DFT code", "known_error": "In our tests on 61 crystals, our DFT code and VASP agreed within 0.05 eV on a centre and 1 point on a share nine times in ten, but another choice of orbitals often changes a share by 10 to 60% of itself, and typically moves a centre by 0.1 eV, or by 0.3 for an early metal's d and 0.7 for a metal's p."}, "notes": ["Our DFT code projects the states on free atoms' orbitals, made orthogonal by Löwdin's method, and our own script averages over energy, so counts and shares are approximate.", "A shell's centre is the mean energy of the middle 80% of its filled states, over all its element's atoms, and its marks are the means around their 10% and 90% points. Its count includes its share of the bonds, so a formally empty shell has one too.", "What a shell has below the lowest energy that is counted, as in the 2s bands of N, O and F, is left out, so its count can be short.", "In our tests against measurement (in arXiv:1505.05245 and arXiv:2007.11150), r²SCAN put the d states of Zn and Cd 1.6 to 3.2 eV too high.", "Energies are from the valence-band top, and states are counted down to −12 eV, or −17 for Cd 4d and Sb 5s. A shell may have gaps between its marks, so its centre is a mean and needn't be a level. Weight in a distant band can pull a mark far out, and the centre too.", "The shares of the highest filled and the lowest empty state are means over any states that are degenerate with them. Those within 0.3 eV can differ, since a flatter band nearby can outweigh that state.", "These states are calculated without spin–orbit coupling, which would split Sb 5p.", "The remaining notes are on the crystal's structure and ground state.", "The gap of an oxide of Zn, Cd, In or tetravalent Sn in r²SCAN is often half the real one."], "caution": "Some of these results are doubtful; see the notes after them.", "structure": {"cell": {"a": 5.693, "b": 9.811, "c": 5.739, "beta": 109.93}, "sites": [["Na", "2a", 0, 0, 0], ["Na", "4g", 0, 0.3312, 0], ["Cd", "4h", 0, 0.1667, 0.5], ["Sb", "2d", 0, 0.5, 0.5], ["O", "4i", 0.2793, 0, 0.7095], ["O", "8j", 0.2183, 0.3532, 0.7171]], "relaxed_in": "r²SCAN", "starting_structure": "a calculated one, made by putting other elements into a structure from the Materials Project or the Crystallography Open Database and relaxing it with the learned potential PET-OMat"}, "values": {"filled_shells": {"Cd 4d": {"electrons_per_atom": 10.0, "centre_eV": -6.4, "lower_mark_eV": -6.8, "upper_mark_eV": -4.9}, "Sb 5s": {"electrons_per_atom": 0.7, "centre_eV": -7.43, "lower_mark_eV": -7.7, "upper_mark_eV": -6.1}, "Sb 5p": {"electrons_per_atom": 1.1, "centre_eV": -3.91, "lower_mark_eV": -5.8, "upper_mark_eV": -3.1}, "O 2p": {"electrons_per_atom": 5.2, "centre_eV": -1.98, "lower_mark_eV": -4.9, "upper_mark_eV": -0.3}}, "shares_within_0.3_eV_of_the_valence_band_top_percent": {"O 2p": 90, "Cd 4d": 8, "the rest": 2}, "shares_within_0.3_eV_of_the_conduction_band_bottom_percent": {"O 2p": 15, "Sb 5s": 6, "the rest": 79}, "shares_of_the_highest_filled_state_percent": {"O 2p": 90, "Cd 4d": 9, "the rest": 1}, "shares_of_the_lowest_empty_state_percent": {"O 2p": 11, "Sb 5s": 6, "the rest": 83}}, "ground_state": {"method": "r²SCAN", "program": "our DFT code", "energy_above_hull_meV_per_atom": 0, "magnetic_order": "none"}, "notes_on_the_results": {"notes": ["The rest of the states lies in shells that aren't named, such as most elements' outer s, or in no orbital, as between the atoms. At the conduction-band bottom it is so large that the named shells are a poor description. Most metals' empty p shells aren't projected on, so their neighbours' counts and shares take in part of that weight."]}, "run_times": {"this_property": ["Our DFT code, r²SCAN single point with density of states (12 atoms, 180 k-points, 1,584-point k-mesh for the density of states): 47 s on 16 vCPUs (Intel Xeon)."]}}